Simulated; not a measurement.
{"property": "core-level binding energies and their shifts (XPS)", "surface": "dried amorphous SiO₂, with strained, exposed Si and 1.4 free OH per nm²", "species": "Zr(NEtMe)4 (tetrakis(ethylmethylamido)zirconium), after a reaction on the surface. It is split into C9H24N3Zr (bonded to the surface's O and Si) and C3H8N (bonded to the surface's Si). Within the adsorbate 1 Zr–N bond opened. Within the slab 2 Si–O bonds opened.", "structure_from": "r²SCAN+rVV10 in our DFT code relaxed it, after a search with a learned potential. That search was for the whole adsorbate and met this product on the way, so other products may lie lower, and the barrier to it wasn't calculated.", "series": ["Core levels of the products of the adsorption of compounds of Zr on dried amorphous SiO₂, with strained, exposed Si and 1.4 free OH per nm², changing the ligands", "Core levels of the products of the adsorption of Zr(NEtMe)4 on amorphous SiO₂, changing how the surface is ended"], "slab": "The slab was cut from a glass that the learned potential PET-MAD-S 1.6 quenched from the melt, and that r²SCAN+rVV10 relaxed to zero stress. Its lower part is held, and the cut bonds there are capped with H or OH. That potential chose which silanols to condense, and annealed the top, and r²SCAN+rVV10 then chose among several forms. Here its cell has 58 O, 29 Si, 40 H, Zr, 12 C and 4 N in all, on 1.45 nm², which makes 0.69 of the added species per nm². This is one patch of 1.5 nm² of one glass, whose sites differ from each other and from other patches'. It has strained small rings, and hollows about 5 Å deep. Its two silanols are a vicinal pair, with no hydrogen bond. One top Si is strongly flattened, and may be unusually reactive. The clean face is metastable, as a rearranged form of a slab of 95 atoms lies about 2.4 eV lower in r²SCAN+rVV10.", "definition": "A binding energy is the energy that takes one electron out of that atom's core shell, with the other electrons relaxed and the nuclei held, as in the main line of an X-ray photoelectron spectrum (XPS). It counts from the clean face's vacuum level, with the substrate's own lines held where they are on the clean face, as spectra are aligned in practice. A measured spectrum counts from the sample's Fermi level, and so lies several eV lower, so it's the distances between the lines here, the substrate's included, that compare with one. A shift is this line less the other, so that a positive one is a higher binding energy. Its initial-state part is the change in the depth of the shell's Kohn–Sham level without a hole, and its final-state part is the rest, which is negative where the hole is better screened. Satellites, multiplets and vibrations are left out.", "method": "Plane-wave PAW DFT in VASP 6.6.1, in r²SCAN, HSE06 and PBEsol, all on that one structure, with a cutoff of 450 eV, real-space projectors, Gaussian smearing of 0.05 eV, the Γ point, and the Coulomb kernel cut off across the vacuum. The PAW files are O, Si_GW, H, Zr_sv, C and N_GW. Each energy is the difference of two self-consistent total energies, with and without the hole (ΔSCF). The hole is spherical and has no spin, and the rest of the core is frozen. The runs have no spin. The electron leaves the slab. Our own classical correction turns the thin slab, with a hole in every cell, into a thick solid with one hole. It treats the hole as a charge in a layered dielectric (after Komsa and Pasquarello, Phys. Rev. Lett. 110, 095505, 2013), whose permittivity is the slab's own answer to a field in r²SCAN. With a hole the bands' fillings are held, with few or no empty bands, so VASP's warnings of too few bands and of their order are expected. The energy is minimised until a step gains under 3 meV, or for at most 16 steps (twice, if those still gain over 30), in PBEsol from the ground state's orbitals, and then in each other functional from the last one's. That aims at the state which grows out of the ground state, though where the hole pulls an empty level down, electrons can drift into it. Charges are Bader's, from critic2, and count the hole's own. They're only a rough guide to a shift, since a hole makes its atom's basin swell, and the border between two atoms of one element moves easily. So a species' gain of Bader electrons overstates what the hole draws from the slab, most of all where its atom is bonded to the surface. A bond here is a distance within about 0.4 Å of the sum of two covalent radii.", "scale": "The calculation gives only differences, so each functional is made to match one measured line of each element, which no shift depends on: Zr 3d5/2 at 178.8 eV from the Fermi level in zirconium (as given by the X-Ray Data Booklet), with HSE06 made to match r²SCAN on ZrCl4 gas instead; N 1s at 405.52 eV in NH3 gas (as given by Jana and Herbert, 2023); C 1s at 290.84 eV in CH4 gas (as given by Wang and Chong, 2025); Si 2p3/2 at 107.1 eV in SiH4 gas (our estimate from the 107.3 eV that Ozaki et al., 2016 give for Si 2p, which we take for the doublet's centre); O 1s at 539.9 eV in H2O gas (as given by Ozaki et al., 2016). ", "known_errors": "Our lab check was on OH, water and small molecules on oxides, half of them on TiO₂. r²SCAN missed 14 measured shifts between two lines of one element in one sample by 0.30 eV on average, or 11% of their mean size (HSE06 by 0.31 eV and PBEsol by 0.29 eV), and by 1.1 at most, and had the right sign in 14 of the 14 of 0.2 eV or more. It missed 4 distances between lines of unlike elements by 0.34 eV on average, or 0.16% (HSE06 by 0.26 eV and PBEsol by 0.53 eV), and by 0.5 at most. That met our own marks. It had no case like this one, with such a species on this sort of substrate, so these values' errors may be larger. A transition metal's own line in a compound is less sure: r²SCAN missed 6 measured shifts of Ti, Cr, Fe and Co between gases by 0.45 eV on average, or 18% (HSE06 by 0.30 eV). The scale of Zr is set in a metallic crystal, and carries over to other materials less well. On such scales r²SCAN's binding energies of gases were off from measurements by -0.1 to +0.1 eV for Sn, -1.2 to -0.3 eV for Ti, -1.1 to -0.3 eV for Cr, +0.3 to +0.4 eV for Fe and +0.2 to +0.9 eV for Co (at most 0.3%), and no other element was tested. A distance between such a line and another element's has that error too, and shifts between like compounds should be surer. On the molecules by which we chose the PAW files, r²SCAN's shifts differed on average from those of all-electron PySCF, whose whole core relaxes, by 0.05 eV for Zr (2%; 4 molecules; 0.05 eV in the final-state part alone), 0.04 eV for N (1%; 8 molecules; 0.02 eV in the final-state part alone), 0.05 eV for C (1%; 10 molecules; 0.03 eV in the final-state part alone), 0.18 eV for Si (7%; 6 molecules; 0.11 eV in the final-state part alone) and 0.03 eV for O (2%; 8 molecules; 0.05 eV in the final-state part alone). In tests on a few insulators and semiconductors, a line moved by 0.03 eV on average and 0.16 at most with the holes twice as far apart, at the same coverage (21 holes, in PBEsol); by 0.03 eV on average and 0.10 at most with a thicker slab (9 holes, in PBEsol); by 0.01 eV on average and 0.08 at most with a finer k-mesh (15 holes, in PBEsol); by 0.03 eV on average and 0.13 at most with a cutoff of 600 eV and exact projectors (9 holes, in r²SCAN). Between our thin slabs of one compound, the distance of the substrate's own lines from each other varies by up to about 0.4 eV (0.7 in SrTiO₃). No shift of a surface species from a free molecule was checked against measurements, and such a one also has the error of the face's vacuum level. The lines are for this coverage, and include the field of the species in the other cells. In three PBEsol tests outside metals, a quarter of the coverage moved a line by 0.14 to 0.37 eV, or 14 to 27% of the species' change to the vacuum level. A line also depends on its structure: bonds 0.02 Å shorter moved one molecule's Hf 4f by 0.22 eV.", "not_calculated": "The lines of 2 further sorts of atom in or beside the species.", "substrate": {"about": "Its own lines are of a hole on one atom near the clean slab's middle, which is only 5 Å under its outermost atoms, moved by their initial-state shifts to the mean of that element's atoms there.", "binding_energy_eV": {"Si 2p3/2": {"r²SCAN": 108.81, "HSE06": 108.85, "PBEsol": 108.57}, "O 1s": {"r²SCAN": 538.17, "HSE06": 538.16, "PBEsol": 538.18}}, "standard_deviation_of_those_atoms'_levels_in_r²SCAN_eV": {"Si": 0.18, "O": 0.16}, "electronic_permittivity_in_the_slab's_middle_in_r²SCAN": 2.3, "change_of_the_vacuum_level_from_the_clean_face's_in_r²SCAN_eV": -0.57}, "lines": [{"line": "Zr 3d5/2", "atom": "Zr1", "which_is": "Zr in C9H24N3Zr, bonded to 3 N, and to 3 O of the surface", "atoms_like_it_with_itself": 1, "bond_lengths_ang": {"N": [2.04, 2.12, 2.51], "surface O": [2.05, 2.08, 2.58]}, "height_over_the_clean_face's_outermost_heavy_atom_ang": 0.8, "binding_energy_eV": {"r²SCAN": 186.16, "HSE06": 186.2, "PBEsol": 185.84}, "shifts": [{"from": "free Zr(NEtMe)4's Zr bonded to 4 N", "eV": {"r²SCAN": 1.01, "HSE06": 1.05, "PBEsol": 0.97}, "initial-state_part_in_r²SCAN_eV": 1.52, "final-state_part_in_r²SCAN_eV": -0.51}], "in_r²SCAN": {"bader_charge_without_and_with_the_hole_e": [2.47, 2.41], "species'_gain_of_bader_electrons_with_the_hole": 0.31, "correction_for_the_hole's_images_already_included_eV": 2.44}}, {"line": "N 1s", "atom": "N2", "which_is": "N in C3H8N, bonded to 2 C, and to Si of the surface", "atoms_like_it_with_itself": 1, "bond_lengths_ang": {"C": [1.46, 1.46], "surface Si": [1.7]}, "height_over_the_clean_face's_outermost_heavy_atom_ang": -0.2, "binding_energy_eV": {"r²SCAN": 403.28, "HSE06": 403.3, "PBEsol": 403.43}, "shifts": [{"from": "free Zr(NEtMe)4's N bonded to 2 C and Zr", "eV": {"r²SCAN": 0.63, "HSE06": 0.63, "PBEsol": 0.6}, "initial-state_part_in_r²SCAN_eV": 0.72, "final-state_part_in_r²SCAN_eV": -0.09}], "in_r²SCAN": {"bader_charge_without_and_with_the_hole_e": [-1.57, -1.33], "species'_gain_of_bader_electrons_with_the_hole": 0.12, "correction_for_the_hole's_images_already_included_eV": 2.36}}, {"line": "C 1s", "atom": "C3", "which_is": "C in C3H8N, bonded to 3 H and N", "atoms_like_it_with_itself": 1, "bond_lengths_ang": {"H": [1.09, 1.1, 1.1], "N": [1.46]}, "height_over_the_clean_face's_outermost_heavy_atom_ang": -0.9, "binding_energy_eV": {"r²SCAN": 290.37, "HSE06": 290.4, "PBEsol": 290.34}, "shifts": [{"from": "free Zr(NEtMe)4's C bonded to 3 H and N (the mean of 4 such atoms, at 290.77 eV in r²SCAN, which lie from 290.72 to 290.89)", "eV": {"r²SCAN": -0.4, "HSE06": -0.4, "PBEsol": -0.4}, "initial-state_part_in_r²SCAN_eV": 0.04, "final-state_part_in_r²SCAN_eV": -0.44}], "in_r²SCAN": {"bader_charge_without_and_with_the_hole_e": [0.39, -0.76], "species'_gain_of_bader_electrons_with_the_hole": 0.04, "correction_for_the_hole's_images_already_included_eV": 2.33}}, {"line": "N 1s", "atom": "N4", "which_is": "N in C9H24N3Zr, bonded to 2 C and Zr, and to Si of the surface", "atoms_like_it_with_itself": 1, "bond_lengths_ang": {"C": [1.49, 1.5], "Zr": [2.51], "surface Si": [1.78]}, "height_over_the_clean_face's_outermost_heavy_atom_ang": 0.2, "binding_energy_eV": {"r²SCAN": 404.65, "HSE06": 404.77, "PBEsol": 404.79}, "shifts": [{"from": "free Zr(NEtMe)4's N bonded to 2 C and Zr", "eV": {"r²SCAN": 2.0, "HSE06": 2.1, "PBEsol": 1.96}, "initial-state_part_in_r²SCAN_eV": 2.38, "final-state_part_in_r²SCAN_eV": -0.38}], "in_r²SCAN": {"bader_charge_without_and_with_the_hole_e": [-1.51, -1.32], "species'_gain_of_bader_electrons_with_the_hole": 0.17, "correction_for_the_hole's_images_already_included_eV": 2.38}}, {"line": "N 1s", "atom": "N5", "which_is": "N in C9H24N3Zr, bonded to 2 C and Zr", "atoms_like_it_with_itself": 1, "bond_lengths_ang": {"C": [1.45, 1.47], "Zr": [2.12]}, "height_over_the_clean_face's_outermost_heavy_atom_ang": 1.4, "binding_energy_eV": {"r²SCAN": 402.34, "HSE06": 402.38, "PBEsol": 402.54}, "shifts": [{"from": "free Zr(NEtMe)4's N bonded to 2 C and Zr", "eV": {"r²SCAN": -0.31, "HSE06": -0.3, "PBEsol": -0.29}, "initial-state_part_in_r²SCAN_eV": 0.4, "final-state_part_in_r²SCAN_eV": -0.71}], "in_r²SCAN": {"bader_charge_without_and_with_the_hole_e": [-1.28, -1.21], "species'_gain_of_bader_electrons_with_the_hole": 0.16, "correction_for_the_hole's_images_already_included_eV": 2.45}}, {"line": "N 1s", "atom": "N6", "which_is": "N in C9H24N3Zr, bonded to 2 C and Zr", "atoms_like_it_with_itself": 1, "bond_lengths_ang": {"C": [1.44, 1.45], "Zr": [2.04]}, "height_over_the_clean_face's_outermost_heavy_atom_ang": 2.5, "binding_energy_eV": {"r²SCAN": 402.9, "HSE06": 402.95, "PBEsol": 403.07}, "shifts": [{"from": "free Zr(NEtMe)4's N bonded to 2 C and Zr", "eV": {"r²SCAN": 0.25, "HSE06": 0.27, "PBEsol": 0.24}, "initial-state_part_in_r²SCAN_eV": 0.77, "final-state_part_in_r²SCAN_eV": -0.52}], "in_r²SCAN": {"bader_charge_without_and_with_the_hole_e": [-1.32, -1.22], "species'_gain_of_bader_electrons_with_the_hole": 0.17, "correction_for_the_hole's_images_already_included_eV": 2.53}}, {"line": "C 1s", "atom": "C7", "which_is": "C in C9H24N3Zr, bonded to 2 H, N and C", "atoms_like_it_with_itself": 1, "bond_lengths_ang": {"H": [1.09, 1.1], "N": [1.47], "C": [1.53]}, "height_over_the_clean_face's_outermost_heavy_atom_ang": 2.6, "binding_energy_eV": {"r²SCAN": 290.36, "HSE06": 290.4, "PBEsol": 290.4}, "shifts": [{"from": "free Zr(NEtMe)4's C bonded to 2 H, N and C", "eV": {"r²SCAN": -0.42, "HSE06": -0.42, "PBEsol": -0.4}, "initial-state_part_in_r²SCAN_eV": 0.26, "final-state_part_in_r²SCAN_eV": -0.68}], "in_r²SCAN": {"bader_charge_without_and_with_the_hole_e": [0.36, -0.74], "species'_gain_of_bader_electrons_with_the_hole": 0.12, "correction_for_the_hole's_images_already_included_eV": 2.53}}, {"line": "C 1s", "atom": "C8", "which_is": "C in C9H24N3Zr, bonded to 2 H, N and C", "atoms_like_it_with_itself": 2, "bond_lengths_ang": {"H": [1.1, 1.11], "N": [1.45], "C": [1.53]}, "height_over_the_clean_face's_outermost_heavy_atom_ang": 3.3, "binding_energy_eV": {"r²SCAN": 291.18, "HSE06": 291.23, "PBEsol": 291.17}, "shifts": [{"from": "free Zr(NEtMe)4's C bonded to 2 H, N and C", "eV": {"r²SCAN": 0.4, "HSE06": 0.41, "PBEsol": 0.38}, "initial-state_part_in_r²SCAN_eV": 1.07, "final-state_part_in_r²SCAN_eV": -0.67}], "in_r²SCAN": {"bader_charge_without_and_with_the_hole_e": [0.41, -0.74], "species'_gain_of_bader_electrons_with_the_hole": 0.14, "range_of_the_like_atoms'_initial-state_shifts_from_this_one_eV": [0.0, 0.07], "correction_for_the_hole's_images_already_included_eV": 2.6}}, {"line": "C 1s", "atom": "C9", "which_is": "C in C3H8N, bonded to 3 H and C", "atoms_like_it_with_itself": 1, "bond_lengths_ang": {"H": [1.09, 1.09, 1.09], "C": [1.52]}, "height_over_the_clean_face's_outermost_heavy_atom_ang": 1.8, "binding_energy_eV": {"r²SCAN": 289.79, "HSE06": 289.8, "PBEsol": 289.79}, "shifts": [{"from": "free Zr(NEtMe)4's C bonded to 3 H and C", "eV": {"r²SCAN": -0.3, "HSE06": -0.3, "PBEsol": -0.3}, "initial-state_part_in_r²SCAN_eV": 0.33, "final-state_part_in_r²SCAN_eV": -0.63}], "in_r²SCAN": {"bader_charge_without_and_with_the_hole_e": [0.04, -1.12], "species'_gain_of_bader_electrons_with_the_hole": 0.08, "correction_for_the_hole's_images_already_included_eV": 2.46}}, {"line": "C 1s", "atom": "C10", "which_is": "C in C9H24N3Zr, bonded to 3 H and N", "atoms_like_it_with_itself": 1, "bond_lengths_ang": {"H": [1.09, 1.09, 1.1], "N": [1.45]}, "height_over_the_clean_face's_outermost_heavy_atom_ang": 0.9, "binding_energy_eV": {"r²SCAN": 290.07, "HSE06": 290.1, "PBEsol": 290.07}, "shifts": [{"from": "free Zr(NEtMe)4's C bonded to 3 H and N (the mean of 4 such atoms, at 290.77 eV in r²SCAN, which lie from 290.72 to 290.89)", "eV": {"r²SCAN": -0.7, "HSE06": -0.7, "PBEsol": -0.67}, "initial-state_part_in_r²SCAN_eV": -0.02, "final-state_part_in_r²SCAN_eV": -0.68}], "in_r²SCAN": {"bader_charge_without_and_with_the_hole_e": [0.38, -0.73], "species'_gain_of_bader_electrons_with_the_hole": 0.11, "correction_for_the_hole's_images_already_included_eV": 2.42}}, {"line": "C 1s", "atom": "C11", "which_is": "C in C9H24N3Zr, bonded to 3 H and N", "atoms_like_it_with_itself": 2, "bond_lengths_ang": {"H": [1.09, 1.1, 1.1], "N": [1.44]}, "height_over_the_clean_face's_outermost_heavy_atom_ang": 3.1, "binding_energy_eV": {"r²SCAN": 290.88, "HSE06": 290.91, "PBEsol": 290.85}, "shifts": [{"from": "free Zr(NEtMe)4's C bonded to 3 H and N (the mean of 4 such atoms, at 290.77 eV in r²SCAN, which lie from 290.72 to 290.89)", "eV": {"r²SCAN": 0.11, "HSE06": 0.11, "PBEsol": 0.1}, "initial-state_part_in_r²SCAN_eV": 0.59, "final-state_part_in_r²SCAN_eV": -0.48}], "in_r²SCAN": {"bader_charge_without_and_with_the_hole_e": [0.48, -0.73], "species'_gain_of_bader_electrons_with_the_hole": 0.13, "range_of_the_like_atoms'_initial-state_shifts_from_this_one_eV": [0.0, 0.33], "correction_for_the_hole's_images_already_included_eV": 2.57}}, {"line": "Si 2p3/2", "atom": "Si12", "which_is": "surface Si bonded to 3 O, and to N of the species", "atoms_like_it_with_itself": 1, "bond_lengths_ang": {"O": [1.6, 1.66, 1.66], "species N": [1.7]}, "height_over_the_clean_face's_outermost_heavy_atom_ang": -0.9, "binding_energy_eV": {"r²SCAN": 107.07, "HSE06": 107.13, "PBEsol": 106.9}, "shifts": [{"from": "the substrate's own line", "eV": {"r²SCAN": -1.74, "HSE06": -1.72, "PBEsol": -1.67}, "initial-state_part_in_r²SCAN_eV": -1.43, "final-state_part_in_r²SCAN_eV": -0.31}], "in_r²SCAN": {"bader_charge_without_and_with_the_hole_e": [3.17, 3.33], "correction_for_the_hole's_images_already_included_eV": 2.33}}, {"line": "Si 2p3/2", "atom": "Si13", "which_is": "surface Si bonded to 3 O, and to N of the species", "atoms_like_it_with_itself": 1, "bond_lengths_ang": {"O": [1.63, 1.64, 1.67], "species N": [1.78]}, "height_over_the_clean_face's_outermost_heavy_atom_ang": -1.5, "binding_energy_eV": {"r²SCAN": 108.78, "HSE06": 108.87, "PBEsol": 108.53}, "shifts": [{"from": "the substrate's own line", "eV": {"r²SCAN": -0.03, "HSE06": 0.02, "PBEsol": -0.04}, "initial-state_part_in_r²SCAN_eV": 0.36, "final-state_part_in_r²SCAN_eV": -0.39}], "in_r²SCAN": {"bader_charge_without_and_with_the_hole_e": [3.18, 3.29], "correction_for_the_hole's_images_already_included_eV": 2.31}}, {"line": "O 1s", "atom": "O14", "which_is": "surface O bonded to Si, and to Zr of the species", "atoms_like_it_with_itself": 1, "bond_lengths_ang": {"Si": [1.6], "species Zr": [2.05]}, "height_over_the_clean_face's_outermost_heavy_atom_ang": -0.4, "binding_energy_eV": {"r²SCAN": 535.34, "HSE06": 535.34, "PBEsol": 535.43}, "shifts": [{"from": "the substrate's own line", "eV": {"r²SCAN": -2.83, "HSE06": -2.82, "PBEsol": -2.74}, "initial-state_part_in_r²SCAN_eV": -1.92, "final-state_part_in_r²SCAN_eV": -0.91}], "in_r²SCAN": {"bader_charge_without_and_with_the_hole_e": [-1.5, -0.87], "correction_for_the_hole's_images_already_included_eV": 2.36}}, {"line": "O 1s", "atom": "O15", "which_is": "surface O bonded to Si, and to Zr of the species", "atoms_like_it_with_itself": 1, "bond_lengths_ang": {"Si": [1.59], "species Zr": [2.08]}, "height_over_the_clean_face's_outermost_heavy_atom_ang": -0.6, "binding_energy_eV": {"r²SCAN": 535.9, "HSE06": 535.9, "PBEsol": 535.96}, "shifts": [{"from": "the substrate's own line", "eV": {"r²SCAN": -2.27, "HSE06": -2.26, "PBEsol": -2.21}, "initial-state_part_in_r²SCAN_eV": -1.35, "final-state_part_in_r²SCAN_eV": -0.92}], "in_r²SCAN": {"bader_charge_without_and_with_the_hole_e": [-1.47, -0.85], "correction_for_the_hole's_images_already_included_eV": 2.35}}, {"line": "O 1s", "atom": "O16", "which_is": "surface O bonded to 2 Si, and to Zr of the species", "atoms_like_it_with_itself": 1, "bond_lengths_ang": {"Si": [1.67, 1.72], "species Zr": [2.58]}, "height_over_the_clean_face's_outermost_heavy_atom_ang": -1.4, "binding_energy_eV": {"r²SCAN": 537.79, "HSE06": 537.79, "PBEsol": 537.77}, "shifts": [{"from": "the substrate's own line", "eV": {"r²SCAN": -0.38, "HSE06": -0.37, "PBEsol": -0.41}, "initial-state_part_in_r²SCAN_eV": 0.32, "final-state_part_in_r²SCAN_eV": -0.7}], "in_r²SCAN": {"bader_charge_without_and_with_the_hole_e": [-1.62, -0.94], "correction_for_the_hole's_images_already_included_eV": 2.32}}], "agreement_of_the_functionals": {"shifts_whose_sign_they_agree_on": 15, "shifts_whose_sign_they_disagree_on": 0, "other_shifts_within_0.1_eV_of_zero_in_one_or_more": 1, "their_mean_span": "0.05 eV, or 5% of the shifts' mean size"}, "clean_face's_top_atoms'_binding_energies_in_r²SCAN_eV": ["O bonded to H and Si, 0.3 Å deep: 538.64", "Si bonded to 4 O, 1.1 Å deep: 109.34", "O bonded to 2 Si, 1.6 Å deep: 537.91"], "structure": {"about": "In Å, with z along the outward normal. The atoms with lines are numbered, and the rest of the species and the slab's nearest atoms follow.", "cell_ang": [[12.048, 0.0, 0.0], [-0.184, 12.041, 0.0], [0.0, 0.0, 26.0]], "atoms": ["Zr1 0.00 0.00 0.00", "N2 -1.65 3.22 -1.01", "C3 -2.93 2.90 -1.64", "N4 2.39 -0.52 -0.57", "N5 -0.34 -1.99 0.66", "N6 -0.48 0.93 1.74", "C7 -1.19 -2.16 1.85", "C8 0.69 1.21 2.56", "C9 -0.65 4.30 1.04", "C10 -0.04 -3.31 0.14", "C11 -1.75 1.28 2.34", "Si12 -0.18 2.77 -1.73", "Si13 2.05 -0.85 -2.29", "O14 0.68 1.54 -1.17", "O15 -1.53 0.01 -1.41", "O16 0.47 -1.34 -2.16", "C -2.66 -2.37 1.52", "H -3.07 -1.50 1.00", "H -2.82 -3.24 0.88", "H -3.24 -2.53 2.44", "H -0.81 -3.02 2.43", "H -1.10 -1.28 2.49", "H 0.46 -3.27 -0.83", "H 0.61 -3.87 0.83", "H -0.95 -3.91 0.01", "C 0.76 0.44 3.88", "H 0.73 -0.63 3.71", "H -0.07 0.71 4.53", "H 1.69 0.69 4.40", "H 0.77 2.29 2.76", "H 1.58 0.96 1.96", "H -2.02 0.63 3.19", "H -2.55 1.19 1.60", "H -1.75 2.31 2.71", "C 2.89 -1.71 1.61", "C 2.94 -1.75 0.10", "C 3.33 0.61 -0.37", "H 1.85 -1.66 1.95", "H 3.45 -0.87 2.03", "H 3.33 -2.62 2.00", "H 3.98 -1.88 -0.24", "H 2.38 -2.61 -0.26", "H 2.92 1.50 -0.85", "H 4.31 0.38 -0.81", "H 3.46 0.80 0.69", "C -1.87 4.02 0.19", "H -0.02 5.08 0.63", "H -0.05 3.40 1.17", "H -0.98 4.63 2.03", "H -2.34 4.98 -0.10", "H -2.62 3.49 0.80", "H -3.46 3.82 -1.93", "H -3.57 2.35 -0.94", "H -2.79 2.29 -2.53", "Si -1.25 -1.26 -2.32", "O 2.50 0.45 -3.17", "O 3.06 -2.05 -2.75", "O -0.58 2.54 -3.32", "O 0.92 4.00 -1.53", "O -0.43 6.31 -1.47", "H -0.97 6.83 -2.07", "O -2.40 -2.35 -1.85", "H 3.13 4.05 -0.61", "O -1.46 -1.44 -3.94", "O 1.00 -2.14 -4.64", "Si 0.81 5.49 -2.11", "Si -0.25 -1.18 -4.98", "O 0.17 0.31 -4.58", "Si -0.02 1.90 -4.67", "Si 4.21 -2.38 -3.86", "O 6.15 3.73 -3.96", "Si 2.75 1.30 -4.55", "O 2.19 6.30 -1.81", "O 6.57 6.27 -2.81", "O 3.90 4.63 -0.65", "O 0.58 5.30 -3.70", "O 6.97 8.69 -1.74", "O 4.70 7.09 -1.24"]}, "run_times": ["the ground state of a slab in VASP, in PBEsol and then r²SCAN and then HSE06, with its answer to a field (144 atoms): 1,137 s on 16 vCPUs (AMD EPYC).", "a core hole of a slab in VASP, in PBEsol and then r²SCAN and then HSE06, 16 runs (144 atoms): 692 to 1,592 s each on 16 vCPUs (AMD EPYC, Intel Xeon)."]}